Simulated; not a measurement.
{"formula": "Ba2Co9O14", "space_group": "R-3", "property": "effective masses", "method": {"name": "r²SCAN+U without spin–orbit coupling or phonons, as the bare bands' conductivity masses, averaged over each edge's carriers at 300 K", "program": "The DFT code and BoltzTraP2 26.3.1"}, "notes": ["A carrier's mass is the harmonic mean over directions.", "The distance to the next band is the least at one k-point, among the states within 0.1 eV of the edge.", "A density-of-states mass is that of one band with both spins which would hold as many carriers.", "The moments are held in their order, which a real crystal may have lost at 300 K. Another order, even of nearly the same energy, can halve or double a heavy mass.", "These masses can depend strongly on the U, and with the same U two codes differed by a quarter in one of our tests. Real carriers in such a crystal may hop as small polarons, which are left out.", "Coordinates of k are in the reciprocal axes of the conventional cell.", "The remaining notes are on the crystal's structure and ground state.", "In our tests on oxides, the gap in r²SCAN with a U missed measured ones by 0.5 eV on average, and was about as often too wide as too narrow.", "r²SCAN+U can choose the wrong magnetic order, or give one to a crystal that really has none.", "With a U, an order of the d orbitals can distort a crystal far more than it really does."], "caution": "Some of these results are doubtful; see the notes after them.", "structure": {"cell": {"a": 5.701, "c": 28.985}, "sites": [["Ba", "6c", 0, 0, 0.3824], ["Co", "3a", 0, 0, 0], ["Co", "3b", 0, 0, 0.5], ["Co", "6c", 0, 0, 0.0871], ["Co", "6c", 0, 0, 0.2662], ["Co", "9d", 0.5, 0, 0.5], ["O", "6c", 0, 0, 0.1998], ["O", "18f", 0.0265, 0.5127, 0.796], ["O", "18f", 0.0362, 0.5143, 0.6226]], "relaxed_in": "r²SCAN+U (U = 2.3 eV on Co)", "starting_structure": "a measured one from the Crystallography Open Database"}, "values": {"electron_mass_mₑ": 2.1, "electron_masses_by_direction_mₑ": {"in the ab plane": 1.8, "along c": 3.3}, "electron_density_of_states_mass_mₑ": 2.9, "effective_density_of_conduction_states_at_300_K_per_cm3": 1.2e+20, "conduction_bottom_at": "zone-boundary point k = (0.5, 0, 0.5)", "distance_to_the_next_conduction_band_of_its_spin_eV": 0.05, "distance_to_the_conduction_bottom_of_the_other_spin_eV": 0.12, "hole_mass_mₑ": 5.8, "hole_masses_by_direction_mₑ": {"in the ab plane": 7.1, "along c": 4.2}, "hole_density_of_states_mass_mₑ": 9.5, "effective_density_of_valence_states_at_300_K_per_cm3": 7.4e+20, "valence_top_at": "zone-boundary point k = (0, 0, 1.5)", "distance_to_the_next_valence_band_of_its_spin_eV": 0.0, "distance_to_the_valence_top_of_the_other_spin_eV": 0.1}, "ground_state": {"method": "r²SCAN+U", "program": "dft", "energy_above_hull_meV_per_atom": 10, "magnetic_order": "ferromagnetic"}, "notes_on_the_results": {"notes": ["Two bands of one spin meet at the valence top.", "HSE06 puts the conduction bottom at zone-boundary point k = (0, 0.5, 1), so the electrons' masses may differ from these.", "HSE06 puts the valence top at zone-boundary point k = (0, 0.5, 1), so the holes' masses may differ from these.", "The remaining notes are on the crystal's structure and ground state.", "The crystal's structure is within 0.1 Å of space group R-3m.", "The crystal's relaxation began in space group R-3m with 25 atoms in the primitive cell, and didn't keep that symmetry."], "on_the_method": {"known_error": "We have no test on magnets or on bands as narrow as its holes', whose masses depend strongly on the functional and the U, and whose real carriers often hop as small polarons."}}, "run_times": {"this_property": ["r²SCAN+U single point with band energies, 7 runs (25 atoms, 196 k-points, spin-polarised): from 35 s (bands at 42 k-points) to 1.8 min (bands at 286 k-points) on 16 vCPUs (AMD EPYC), summing to 8.2 min.", "BoltzTraP2, band interpolation and Boltzmann transport (25 atoms, 21 bands, 559 irreducible k-points): 16 s on 4 vCPUs (AMD EPYC).", "Together these used 2.2 vCPU-hours."]}}